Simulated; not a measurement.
{"formula": "Pb7O4(BO3)Br3", "space_group": "C2/c", "property": "relaxed structure and ground state", "method": {"name": "r²SCAN", "program": "VASP 6.6.1", "in_general": "The crystal is relaxed with density functional theory in VASP, a plane-wave PAW code, using r²SCAN, a meta-GGA functional, with spin. DFT starts from a learned potential's guess (PET-MAD or PET-OMat) where that lies near the starting structure, and from the starting structure too where the guess goes far. A few collinear magnetic orders are tried wherever a moment survives, and the relaxation keeps the starting symmetry unless such an order lowers it. All this is at 0 K, for perfectly ordered crystals, without zero-point energy, spin–orbit coupling, a Hubbard U or long-range dispersion forces. VASP gives the energies, forces and stresses, and our own optimiser moves the atoms and the cell, with the stress corrected for the finite cutoff.", "caveats": ["Spin–orbit coupling, which is left out, may narrow this gap. In our tests on 186 insulators with lead, pooled over methods from PBE and r²SCAN to hybrids and G₀W₀, it took 0.3 eV off the gap in the median, and up to 1.4."]}, "values": {"volume_Å3_per_atom": 21.85, "density_g_per_cm3": 7.65, "formation_energy_eV_per_atom": -1.459, "cohesive_energy_eV_per_atom": 4.21, "band_gap_eV": 2.3, "least_direct_gap_eV": 2.33, "magnetic_order": "none"}, "structure": {"cell": {"a": 16.481, "b": 8.952, "c": 21.544, "beta": 98.19}, "sites": [["Pb", "8f", 0.0317, 0.1526, 0.9477], ["Pb", "8f", 0.0386, 0.2394, 0.1139], ["Pb", "8f", 0.1111, 0.4611, 0.5147], ["Pb", "8f", 0.115, 0.3678, 0.6818], ["Pb", "8f", 0.1424, 0.2315, 0.2829], ["Pb", "8f", 0.1886, 0.0653, 0.5773], ["Pb", "8f", 0.2314, 0.1676, 0.8544], ["B", "8f", 0.2173, 0.0035, 0.7143], ["O", "8f", 0.0154, 0.3468, 0.0187], ["O", "8f", 0.065, 0.0446, 0.0496], ["O", "8f", 0.102, 0.2614, 0.5884], ["O", "8f", 0.1424, 0.4223, 0.1234], ["O", "8f", 0.1901, 0.1071, 0.172], ["O", "8f", 0.2291, 0.0313, 0.2776], ["O", "8f", 0.2315, 0.1457, 0.6945], ["Br", "4c", 0.25, 0.25, 0], ["Br", "4e", 0, 0.9652, 0.25], ["Br", "8f", 0.0738, 0.4626, 0.8489], ["Br", "8f", 0.1693, 0.1399, 0.4153]], "relaxed_in": "r²SCAN", "starting_structure": "a measured one from the Crystallography Open Database", "before_relaxation": {"space_group": "C2/c", "cell": {"a": 16.197, "b": 8.928, "c": 21.278, "beta": 97.88}, "sites": [["Pb", "8f", 0.0327, 0.1523, 0.9465], ["Pb", "8f", 0.0384, 0.2387, 0.1143], ["Pb", "8f", 0.1122, 0.4602, 0.5144], ["Pb", "8f", 0.1144, 0.3654, 0.6833], ["Pb", "8f", 0.1393, 0.2347, 0.2827], ["Pb", "8f", 0.1901, 0.0647, 0.5756], ["Pb", "8f", 0.2295, 0.1655, 0.8533], ["B", "8f", 0.2165, 0.0036, 0.716], ["O", "8f", 0.0158, 0.3455, 0.0181], ["O", "8f", 0.066, 0.0442, 0.0491], ["O", "8f", 0.1024, 0.2611, 0.5892], ["O", "8f", 0.1428, 0.4212, 0.1253], ["O", "8f", 0.1899, 0.1037, 0.1706], ["O", "8f", 0.2286, 0.0388, 0.279], ["O", "8f", 0.2336, 0.1463, 0.6986], ["Br", "4c", 0.25, 0.25, 0], ["Br", "4e", 0, 0.9516, 0.25], ["Br", "8f", 0.0765, 0.4611, 0.8505], ["Br", "8f", 0.1693, 0.1418, 0.417]]}}, "measured": ["Measured at an unlisted temperature: a = 16.197 Å, b = 8.928 Å, c = 21.278 Å and β = 97.88° (Dong et al., Inorganic Chemistry, 2013; COD 4336254). The relaxed volume is 3.2% larger. In the measured cell, the relaxed fractional coordinates put every atom within 0.13 Å of its measured place."], "notes_on_the_results": {"notes": ["Relaxed Pb₇O₄(BO₃)Br₃: space group C2/c, 72 atoms in the primitive cell, 21.85 Å³ per atom, 7.65 g/cm³", "Neighbours: Pb1 has 4 O at 2.36 to 2.43 Å, 3 Br (1 at 3.60, 1 at 3.62 and 1 at 3.72 Å) and 7 Pb at 3.65 to 3.93 Å [1 more Br at 4.35 Å]. Pb2 has 4 O (3 at 2.25 to 2.36 and 1 at 2.88 Å), 3 Br (1 at 3.41, 1 at 3.51 and 1 at 3.94 Å) and 9 Pb at 3.65 to 3.97 Å [1 more Br at 4.54 Å]. Pb3 has 4 O (2 at 2.34, 1 at 2.41 and 1 at 2.55 Å) and 2 Br at 3.50 and 3.60 Å [2 more Br at 3.79 to 3.83 Å]. Pb4 has 4 O (1 at 2.21, 1 at 2.34 and 2 at 2.75 Å, the nearest two 82° apart), 3 Br (1 at 3.20, 1 at 3.85 and 1 at 3.93 Å) and 6 Pb at 3.69 to 4.06 Å [1 more Br at 4.37 Å]. Pb5 has 3 O (1 at 2.31, 1 at 2.34 and 1 at 2.85 Å, the nearest two 81° apart) and 3 Br (1 at 2.94 and 2 at 3.35 Å). Pb6 has 4 O at 2.27 to 2.62 Å and 3 Br (1 at 3.50 and 2 at 3.52 Å) [1 more Br at 4.12 Å]. Pb7 has 3 O (1 at 2.22, 1 at 2.43 and 1 at 2.50 Å) and 3 Br (1 at 3.20, 1 at 3.28 and 1 at 3.70 Å) [1 more O at 3.45 Å]. B has 3 O (1 at 1.37, 1 at 1.38 and 1 at 1.39 Å). O1, O2 and O3 have 4 Pb at 2.21 to 2.43 Å. O4 has 4 Pb at 2.22 to 2.55 Å. O5 has 1 B at 1.38 Å and 4 Pb at 2.50 to 2.88 Å. O6 has 1 B at 1.39 Å and 3 Pb (1 at 2.31, 1 at 2.43 and 1 at 2.75 Å). O7 has 1 B at 1.37 Å and 3 Pb (1 at 2.34, 1 at 2.62 and 1 at 2.75 Å). Br1 has 8 Pb (2 at 3.20, 4 at 3.50 and 2 at 3.72 Å). Br2 has 6 Pb (2 at 3.35, 2 at 3.93 and 2 at 3.94 Å, the nearest two 89° apart). Br3 has 6 Pb at 3.20 to 3.70 Å. Br4 has 6 Pb at 2.94 to 3.60 Å. The shortest Pb–B distance is 2.94 Å.", "Formation energy: −1.459 eV per atom, from fcc Pb (space group Fm-3m), α-rhombohedral B (space group R-3m), O₂ molecules and solid Br₂ (space group Cmce).", "Magnetism: no moments survive from a start with parallel spins.", "Band gap (r²SCAN): 2.30 eV, indirect, from a point near k = (0.13, 0.4, 0) to Γ. At their nearest, the two edges' k-points lie 0.29 Å⁻¹ apart. The least direct gap is 2.33 eV, at Γ. Spin–orbit coupling, which is left out, may narrow this gap. In our tests on 186 insulators with lead, pooled over methods from PBE and r²SCAN to hybrids and G₀W₀, it took 0.3 eV off the gap in the median, and up to 1.4. Here k is in the reciprocal axes of the conventional cell."]}, "run_times": {"this_calculation": ["The learned potential PET-MAD, first guess at the structure, which DFT may not use (72 atoms): 17 s on 4 vCPUs (AMD EPYC).", "VASP, r²SCAN single point (72 atoms, 4 k-points, spin-polarised, light settings): 40 min on 16 vCPUs (AMD EPYC).", "The learned potential PET-OMat, finite-difference Hessian to precondition DFT's relaxation, 2 runs (72 atoms): 23 to 27 s each on 4 vCPUs.", "VASP, r²SCAN relaxation, 2 runs (72 atoms): 65 min (15 k-points, 3 steps) and 66 min (4 k-points, 5 steps) on 32 vCPUs (AMD EPYC).", "VASP, r²SCAN single point with band energies (72 atoms, 9 k-points, bands at 45 k-points): 1.9 h on 32 vCPUs (AMD EPYC).", "Together these used 142 vCPU-hours."]}}